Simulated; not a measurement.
{"step": "Ru(tmm)(CO)3* → Ru(tmm)(CO)2* + CO*", "abbreviations": {"tmm": "trimethylenemethane, C4H6"}, "face": "Ru(10-15)", "about": "Part of a network of reactions for the thermal atomic layer deposition of Ru on itself. The slab was cut from the crystal at rev-vdW-DF2's lattice (a = 2.711, c = 4.276 Å), and is 7.2 Å thick, with its lowest 50% of atoms held. It has narrow (0001) terraces, between steps of both close-packed sorts. In rev-vdW-DF2's tests of this slab with Cl, CO and an adatom, a finer k-mesh than the energies' moved an energy of adsorption by up to 0.01 eV (0.6%), a wider cell (where the site was the same) by 0.01 eV (0.6%), and more held layers by 0.13 eV (7.0%), where the percentages are of those energies' mean size.", "method": "Plane-wave PAW DFT in our DFT code. rev-vdW-DF2 made the structures and vibrations, from starts that learned potentials proposed, and r²SCAN+rVV10, optB88-vdW and RPBE are single points on those structures. optB88-vdW is close kin to rev-vdW-DF2, so their agreement shows little, and RPBE has no dispersion, so it binds large fragments too weakly. A star marks what is adsorbed. Each fragment is alone in its cell on a clean face, where a film that grows is crowded and rough. Energies are electronic, with no zero-point energy unless they say so. The slab is Ru100, with its lowest 50 atoms held, in a cell of 1.69 nm² by 25 Å, with a dipole correction. Its k-mesh is 2×2 shifted for structures and 2×2 shifted for energies, which are extrapolated from a Gaussian smearing of 0.2 eV. Each energy had a search for lower electronic states. rev-vdW-DF2's also tested for a magnet, and the other methods have spin only where it found one. Wavenumbers are with the slab held still, so by the reduced mass the stretch of a bond to one of its atoms is too low, by up to about half where that atom is much the lighter. Reactants and products are each at their lowest found, and apart, from runs that aren't among those timed here. For a metal complex that any cycle doses, a whole silane, H2, O2, O3 and N2O, that is only among the forms in which it lands from the gas. Free molecules and solids were relaxed in rev-vdW-DF2 too, in cells and meshes of their own, and each method has one cutoff for them and the slab. Atoms count as bonded within 1.22 times the sum of their covalent radii plus 0.1 Å, and hollows of different stacking aren't told apart.", "search": "The learned potential PET-MAD began 18 scans and 40 guesses with the bonds half made, and refined the lowest, which it also tried at 24 other places. Another learned potential climbed from 32 copies of the lowest tops. DFT tried 4 of the lowest paths, and a lower one may exist. Moves between sites and conformers are taken to be faster than the step. One calculator jumped between all these structures, which is the likely cause of any warning on its trajectory's energy.", "known_errors": ["Against 15 barriers of small molecules on Ru, Rh, Ir and NiAl, derived from measurements (three are those of functionals that match molecular beams, one of them RPBE), the mean absolute error was 0.41 eV (46% of the mean size) in rev-vdW-DF2, 0.50 (55%) in r²SCAN+rVV10, 0.35 (39%) in optB88-vdW and 0.16 (18%) in RPBE. On average rev-vdW-DF2 put the 7 from the gas 0.56 eV (77%) too low, the 5 splittings on the surface 0.29 eV (31%) too low and the 3 recombinations 0.28 eV (22%) too high. In rev-vdW-DF2, 29 differences between them of over 0.2 eV (0.87 on average) were 58% off, and 86% had the right sign. So rev-vdW-DF2 missed our pass mark (0.2 eV and 25%, with differences under 50% off and 85% right in sign). RPBE met it. Trends between faces are barely tested. No measured case had a halogen, a precursor or a large ligand, or was on Mo or a silicide.", "In all 26 whole reactions that were checked against tabulated enthalpies (of metal halides, carbonyls and RuO₄), all four methods put the way from the gaseous precursor to the film too far uphill, by a mean 1.6 to 1.9 eV a molecule (47% to 57% of the mean size). Their spread doesn't show this error, and how it's shared among the steps is unknown.", "A random 162 steps were searched again on PET-MAD alone, about three times as hard and from another seed. In rev-vdW-DF2 its top was over 0.1 eV lower (about 14% of a typical barrier) in 24, and that much higher in 11. Only 10 of the lower ones were converged saddles that lead to the products, and those were at most 0.5 eV lower.", "As a test of the program alone, VASP made r²SCAN+rVV10 single points on the same structures for 1099 steps of smaller fragments without spin. Its barriers differed from our DFT code's by a mean 0.004 eV (0.6% of their mean size), and by at most 0.03."], "outcome": "The top is a saddle that was converged on DFT's forces, with a negative curvature along its mode. DFT relaxations from its two sides gave the structures before and after it. Those could stop at 0.05 eV/Å, so either may be a shelf and no true minimum. The saddle's mode hardly changes the reacting Ru–O distance, so it's mainly another motion, such as a turn, a slide or an approach to the slab.", "top_above_the_reactants_eV": {"rev-vdW-DF2": 0.14, "r²SCAN+rVV10": 0.13, "optB88-vdW": 0.16, "RPBE": 0.27, "range": "0.14 eV, 80% of their mean size (0.03 eV without RPBE)"}, "top_above_the_free_molecule_eV": {"rev-vdW-DF2": -4.63, "r²SCAN+rVV10": -5.29, "optB88-vdW": -4.43, "RPBE": -1.97, "range": "3.32 eV, 81% of their mean size (0.86 eV without RPBE)", "signs": "agree"}, "reaction_energy_eV": {"rev-vdW-DF2": -1.01, "r²SCAN+rVV10": -1.14, "optB88-vdW": -0.92, "RPBE": -0.73, "range": "0.41 eV, 43% of their mean size (0.22 eV without RPBE)", "signs": "agree"}, "rates": {"about": "By transition-state theory, at kT/h over the highest in free energy of the top and the two sides, with no tunnelling, diffusion or count of equivalent paths. Where two fragments meet, a constant is per site, and is to be multiplied by both coverages. The adsorbate's atoms vibrate harmonically on a rigid slab, with imaginary modes and those under 50 cm⁻¹ raised to that, which understates the entropy of what is loosely bound.", "°C": [200, 300, 400], "forward": {"rev-vdW-DF2_zero_point_change_to_the_top_eV": -0.06, "rev-vdW-DF2_prefactor_over_the_top_at_300_°C_per_s": "2.6e+12", "log10_rate_constant_per_s": {"rev-vdW-DF2": [11.5, 11.7, 11.9], "r²SCAN+rVV10": [11.6, 11.8, 11.9], "optB88-vdW": [11.4, 11.6, 11.7], "RPBE": [10.2, 10.6, 10.9], "range": [1.4, 1.2, 1.0], "range_without_RPBE": [0.2, 0.2, 0.2]}}, "backward": {"rev-vdW-DF2_zero_point_change_to_the_top_eV": 0.01, "rev-vdW-DF2_prefactor_over_the_top_at_300_°C_per_s": "1.1e+13", "log10_rate_constant_per_s": {"rev-vdW-DF2": [0.7, 2.9, 4.4], "r²SCAN+rVV10": [-0.6, 1.8, 3.5], "optB88-vdW": [1.5, 3.5, 5.0], "RPBE": [2.3, 4.2, 5.5], "range": [2.9, 2.4, 2.0], "range_without_RPBE": [2.1, 1.7, 1.5]}}, "from_the_gas": {"about": "Of an ideal gas that is trapped at every collision, and then either leaves or takes this step, on 15 sites a nm².", "collisions_per_site_and_s_at_10_Pa": [5200.0, 4700.0, 4400.0], "log10_chance_per_collision": {"rev-vdW-DF2": [0.0, 0.0, 0.0], "r²SCAN+rVV10": [0.0, 0.0, 0.0], "optB88-vdW": [0.0, 0.0, 0.0], "RPBE": [0.0, 0.0, 0.0], "range": [0.0, 0.0, 0.0], "range_without_RPBE": [0.0, 0.0, 0.0]}}}, "in_rev-vdW-DF2": {"apart": {"Ru(tmm)(CO)3*": "Ru to 5 Ru; C to 1 Ru (×4); C to 2 Ru; O to 1 Ru", "Ru(tmm)(CO)2*": "Ru to 5 Ru; C to 1 Ru (×6); O to 1 Ru (×2)", "CO*": "C to 3 Ru; O to 2 Ru"}, "along_the_path": {"before": {"eV_against_the_top_on_the_structures_mesh": 0.0, "parting_Ru1–O13_Å": 2.38, "bonded": "Ru to 4 Ru; C to 2 Ru; C to 1 Ru (×4); C to 3 Ru; O to 1 Ru"}, "top": {"eV_against_the_top_on_the_structures_mesh": 0.0, "parting_Ru1–O13_Å": 2.39, "bonded": "Ru to 5 Ru; C to 1 Ru (×5); C to 3 Ru; O to 1 Ru"}, "after": {"eV_against_the_top_on_the_structures_mesh": -0.25, "parting_Ru1–O13_Å": 3.33, "bonded": "Ru to 5 Ru; C to 1 Ru (×6); C to 3 Ru"}}, "at_the_top": {"bonds_to_the_slab_Å": {"Ru1–Ru(s)": [2.65, 2.75, 2.88, 3.02, 3.13], "C2–Ru(s)": [2.15], "C5–Ru(s)": [2.16], "C9–Ru(s)": [2.24], "C12–Ru(s)": [2.06, 2.06, 2.1], "C14–Ru(s)": [1.97], "O15–Ru(s)": [2.34], "C16–Ru(s)": [1.98]}, "own_bonds_Å": {"C2–C5": 1.46, "Ru1–C6": 2.2, "C5–C6": 1.46, "C5–C9": 1.43, "Ru1–O13": 2.39, "C12–O13": 1.25, "Ru1–C14": 2.0, "C14–O15": 1.22, "Ru1–C16": 2.02, "C16–O17": 1.22}, "bader_charge_e": -1.52, "bader_charges_e": {"Ru1": 0.56, "C2": -0.23, "C5": -0.08, "C6": -0.18, "C9": -0.15, "C12": 0.4, "O13": -1.08, "C14": 0.58, "O15": -1.1, "C16": 0.62, "O17": -1.1}, "work_function_eV": {"clean": 4.87, "with_it": 4.83}, "d_band_centre_of_the_bonded_atoms_when_clean_eV": -1.43, "largest_move_of_a_slab_atom_Å": 0.13, "wavenumbers_cm-1": "42i 82 89 91 101 111 126 142 150 198 209 224 280 295 322 346 361 364 375 403 407 418 430 433 477 510 554 626 704 736 840 871 887 960 967 1018 1036 1281 1329 1362 1394 1406 1442 1532 1564 2788 2966 3007 3010 3055 3096", "structure_Å": "Ru1 0.00 0.00 1.20; C2 3.30 -2.26 1.91; H3 4.33 -2.53 2.26; H4 2.56 -3.03 2.17; C5 2.91 -0.89 2.24; C6 1.54 -0.60 2.66; H7 1.02 -1.47 3.07; H8 1.47 0.29 3.29; C9 3.85 0.16 1.99; H10 4.91 -0.09 1.97; H11 3.62 1.17 2.33; C12 -1.41 -2.75 0.92; O13 -0.82 -2.15 1.84; C14 0.09 2.00 1.37; O15 -0.53 2.94 1.86; C16 -1.99 0.32 1.09; O17 -2.95 0.44 1.83; Ru(s) 0.78 -0.07 -1.57; Ru(s) -1.80 0.12 -0.87; Ru(s) -0.44 -2.29 -0.89; Ru(s) 1.51 1.82 0.02; Ru(s) 2.78 -0.48 0.13; Ru(s) 4.12 -2.98 0.05; Ru(s) -3.08 -2.15 -0.11; Ru(s) -1.69 -4.53 -0.07; Ru(s) 0.20 4.25 0.06"}}, "notes": ["Whatever has over nine atoms other than H is in a wider cell than the rest. Each energy is taken against its own cell's clean slab."], "doubts": ["Some of these results are doubtful; see the notes after them."], "notes_on_the_results": {"doubts": ["On PET-MAD the molecule broke as it landed in 10 of 64 tries, so it probably also has a faster way to split than this one."]}, "run_times": ["a search for a fragment's poses with the learned potential PET-MAD (117 atoms): 899 s on 16 vCPUs (AMD EPYC).", "a search for a step's saddles with the learned potential PET-MAD (117 atoms): 1,030 s on 16 vCPUs (AMD EPYC).", "rev-vdW-DF2 search for a saddle and its ends in our DFT code, with the learned potential PET-MAD choosing the steps, 4 runs (117 atoms): 1,061 to 3,151 s each on 16 vCPUs (AMD EPYC, Intel Xeon).", "rev-vdW-DF2 relaxation of a slab in our DFT code (100 atoms): 60 s on 16 vCPUs (AMD EPYC).", "rev-vdW-DF2 single point on a slab in our DFT code, with a search for lower electronic states, 3 runs (100 to 117 atoms): 44 to 1,829 s each on 16 vCPUs (AMD EPYC, Intel Xeon).", "r²SCAN+rVV10 single point on a slab in our DFT code, with a search for lower electronic states, 2 runs (100 to 117 atoms): 226 to 353 s each on 16 vCPUs (AMD EPYC).", "optB88-vdW single point on a slab in our DFT code, with a search for lower electronic states, 2 runs (100 to 117 atoms): 54 to 100 s each on 16 vCPUs (AMD EPYC).", "RPBE single point on a slab in our DFT code, with a search for lower electronic states, 2 runs (100 to 117 atoms): 59 to 88 s each on 16 vCPUs (AMD EPYC, Intel Xeon).", "searches for saddles and their ends with a learned potential, and not DFT (117 atoms): 65 s on one shared H100.", "rev-vdW-DF2 force constants of an adsorbate by finite differences in our DFT code, 3 runs (117 atoms): 1,327 to 2,779 s each on 16 vCPUs (AMD EPYC, Intel Xeon)."]}